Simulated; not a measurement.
{"material": "amorphous Hf₂Si₂O₅N₂", "defect": "interstitial Cu", "method": "These results are calculated by density functional theory, in the hybrid HSE06 unless a key names another functional. The film is modelled by 6 periodic cells, with no surface, which were chosen from 12 for a low energy, a wide gap and few dangling bonds. First the learned potential PET-MAD-S 1.6 quenched them from the melt at about 70 K/ps, with springs to keep hot anions from pairing. r²SCAN then aged each by keeping whichever of over 100 local disturbances lowered it, and r²SCAN+rVV10 relaxed it to zero stress. Plain r²SCAN then relaxed its atoms once more. Each site is a random hollow of a cell. The film only relaxes about the defect, and isn't melted or annealed with it, so an impurity that was there during growth may be bonded otherwise. The search can move the defect by a bond or more, and to another place at each charge. Our plane-wave PAW DFT code relaxed each charge at fixed volume and spin, first in r²SCAN (500 eV) from distorted starts and from the neighbouring charges' structures, and then in HSE06 (450 eV) from the best of those, at Γ. Spin–orbit coupling and zero-point motion are left out. Charged cells have Kumagai and Oba's correction, and vertical levels that of Gake et al., both in our own code, with the film's dielectric constants from perturbation theory in r²SCAN, at Γ in one to three of its cells.", "known_error": "In our tests, mostly on vacancies, H and main-group guests in oxides and nitrides, a site's thermodynamic level in HSE06 moved by 0.05 eV in VASP at the same structures (root mean square), by 0.2 in a cell four times as large, and by 0.2 with 60% more starts, which moved a mean of six sites by 0.1. Most hardly moved, and a few by 1 eV or more. Those starts moved HSE06's vertical levels by 0.4 eV, and formation energies in both HSE06 and r²SCAN by 0.2, apart from two sites in Si₃N₄. Where we compared them, HSE06's gaps of such cells lay from about 1.5 eV under measured ones (SiO₂ and AlN) to about 1 over (Nb₂O₅), so whether a level near an edge is in a real film's gap isn't settled.", "check_against_measurements": "We found no measured level of an identified defect in an amorphous nitride. In HSE06, eleven vertical levels in amorphous oxides were 0.9 eV from measured absorption, photoemission and detrapping energies (root mean square), which misses our bar of 0.6, though an absorption also has the attraction that these leave out. The error in a change was 1.2 eV, against 2.1 for predicting none. HSE06's thermodynamic levels in two silicate glasses failed against redox potentials in melts: under 80% of pairs were in order, and changes were worse than predicting none. A melt compensates each charge and these cells don't, and the errors follow the defect's charge, by about 1 eV for each unit.", "definitions": "A level is the Fermi level at which two relaxed charges are equal in energy, whatever barrier lies between them. A vertical level keeps the atoms of its first charge, and has no attraction between electron and hole. Each method's edges are its own highest filled and lowest empty levels of the same cell with nothing added. They can be tail states, and they and the film's own traps can lie on the miscoordinated atoms that a fast quench leaves. U is the level at which a charge gains an electron less that at which it loses one. It is given only at sites where every carrier is on or beside the defect, and the spin on the Cu changes in both steps with no bond between anions made or broken, so its mean needn't be the difference of the mean levels. A carrier counts as spread if under about half of it lies in a sphere of 15 atoms' volume. So small a cell can't hold a shallow, hydrogen-like state. A state with no unpaired electron is spin-restricted. Each method has its own state of each charge, which is the lowest that it found, except that one with a spread carrier has to be 0.7 eV lower to count, and one with a carrier trapped elsewhere 0.5 eV. Charges that weren't tried can be lower, as the film itself can trap further carriers. A bond is any contact within 0.45 Å of the covalent radii's sum that no third atom bridges at over 80°. Formation energies have the Fermi level at the method's own valence edge, and exchange atoms with fcc Cu. They leave out what the glass itself gained, where undoing the defect shows a gain. If the Cu held all the change, its formal valence would be the charge. An atom's spin or share is that in its Voronoi cell.", "charges_tried": ["+3", "+2", "+1", "0", "−1"], "site": "4 of 6", "place_angstrom": [0.88, 3.45, 3.37], "the_host_cells_atoms_by_number_of_bonds_in_r2scan": {"Hf": {"5": 7, "6": 10, "7": 2, "9": 1}, "N": {"3": 12, "4": 8}, "O": {"2": 21, "3": 29}, "Si": {"4": 19, "5": 1}}, "structure_before_relaxing_made_from_the_r2scan_host": {"lattice_angstrom": [[10.876, -0.064, -0.208], [-0.064, 11.077, -0.252], [-0.207, -0.256, 11.695]], "positions_angstrom": {"Hf1": [4.78, 10.76, 4.33], "Hf2": [4.6, 4.97, 7.13], "Hf3": [8.33, 6.34, 6.22], "Hf4": [5.16, 3.08, 9.85], "Hf5": [0.09, 10.51, 6.63], "Hf6": [8.18, 7.62, 2.85], "Hf7": [7.34, 10.61, 2.22], "Hf8": [6.65, -0.38, 10.93], "Hf9": [1.3, 1.28, 0.93], "Hf10": [2.22, 3.99, 10.44], "Hf11": [4.92, 8.63, 1.07], "Hf12": [3.78, 6.69, 9.64], "Hf13": [10.32, 2.46, 8.62], "Hf14": [0.69, 7.73, 10.58], "Hf15": [10.52, 0.1, 3.29], "Hf16": [7.01, 2.77, 0.82], "Hf17": [1.5, 6.82, 6.31], "Hf18": [8.03, 11.08, 7.68], "Hf19": [4.77, 5.28, 1.6], "Hf20": [4.99, 7.99, 6.64], "N21": [1.23, 8.74, 6.93], "N22": [5.94, 4.15, 11.49], "N23": [5.22, 6.91, -0.14], "N24": [10.38, 5.94, 6.03], "N25": [1.42, 2.44, 9.31], "N26": [2.34, 0.2, 10.92], "N27": [2.92, 3.88, 3.04], "N28": [2.6, 6.42, 4.58], "N29": [2.5, 8.68, 9.62], "N30": [9.64, 3.83, 10.02], "N31": [3.97, 4.68, 9.17], "N32": [8.99, 10.16, 6.06], "N33": [3.35, 6.75, 7.4], "N34": [7.63, 6.15, 10.36], "N35": [4.21, 8.77, 4.86], "N36": [0.73, 7.76, 0.91], "N37": [2.93, 9.2, 0.6], "N38": [7.1, 5.98, 1.68], "N39": [9.95, 5.52, 0.33], "N40": [0.99, 3.45, 0.55], "O41": [4.41, 1.54, 3.95], "O42": [8.0, 5.79, 4.16], "O43": [3.06, 1.56, 1.74], "O44": [8.05, 7.36, 7.91], "O45": [10.43, 0.84, 11.08], "O46": [8.97, 2.98, 0.71], "O47": [1.92, 6.05, 10.22], "O48": [5.91, 6.26, 6.28], "O49": [10.16, 6.56, 9.58], "O50": [6.83, 10.48, 4.31], "O51": [2.95, 5.06, 0.72], "O52": [0.26, 1.72, 2.59], "O53": [1.83, -0.13, 8.32], "O54": [3.73, 4.13, 5.65], "O55": [3.91, 1.2, 8.81], "O56": [4.19, 7.27, 2.45], "O57": [6.6, 0.81, 1.16], "O58": [8.64, 1.17, 3.49], "O59": [5.48, 5.11, 3.51], "O60": [5.2, 10.19, 2.43], "O61": [0.64, 0.15, 5.17], "O62": [4.99, 0.52, 6.43], "O63": [2.11, 8.69, 3.16], "O64": [3.95, 9.69, 7.68], "O65": [9.67, 3.47, 4.57], "O66": [7.55, 3.47, 2.97], "O67": [4.72, 9.78, 11.01], "O68": [9.97, 7.06, 2.67], "O69": [0.77, 10.41, 1.72], "O70": [10.16, 0.51, 8.09], "O71": [6.14, -0.03, 8.81], "O72": [5.58, 7.3, 8.75], "O73": [7.81, 8.03, 4.84], "O74": [7.32, 2.53, 5.41], "O75": [7.0, 8.71, 1.55], "O76": [5.14, 3.16, 1.84], "O77": [10.6, 3.35, 6.96], "O78": [6.58, 9.43, 6.66], "O79": [10.43, 9.32, 10.37], "O80": [1.26, 4.31, 5.27], "O81": [3.6, 2.69, 10.92], "O82": [8.03, 4.54, 6.93], "O83": [9.02, 9.62, 2.91], "O84": [6.49, 1.7, 10.66], "O85": [7.12, 8.82, 10.09], "O86": [5.87, 3.34, 7.69], "O87": [8.47, -0.17, 9.84], "O88": [0.91, 5.44, 2.44], "O89": [8.6, 10.68, 0.28], "O90": [8.11, 2.01, 7.83], "Si91": [10.18, 3.81, 0.02], "Si92": [-0.07, 6.49, 1.67], "Si93": [9.51, 10.56, 10.77], "Si94": [2.67, 4.69, 4.55], "Si95": [1.86, 4.35, 1.74], "Si96": [8.36, 2.63, 4.15], "Si97": [4.78, 0.11, 7.95], "Si98": [7.03, 5.05, 3.13], "Si99": [7.62, 9.53, 5.4], "Si100": [3.04, 9.82, 10.88], "Si101": [2.33, 9.36, 8.07], "Si102": [9.25, 5.5, 10.38], "Si103": [1.62, 9.0, 1.64], "Si104": [3.32, 7.76, 3.81], "Si105": [7.16, 7.45, 9.27], "Si106": [10.62, 4.28, 5.64], "Si107": [7.31, 3.11, 6.94], "Si108": [6.72, 6.01, -0.08], "Si109": [2.34, 1.04, 9.47], "Si110": [3.94, 2.45, 2.72], "Cu111": [0.88, 3.45, 3.37]}}, "gap_in_hse06_ev": 4.31, "gap_in_r2scan_ev": 3.32, "levels": [{"charges": "+3/+2", "above_valence_edge_in_hse06_ev": 0.35, "below_conduction_edge_in_hse06_ev": 3.96, "above_valence_edge_in_r2scan_ev": -0.25, "notes_on_hse06": ["Here a carrier lies mainly on the film's atoms beyond the defect's first neighbours at charge +3, in a trap that the film has anyway or that the defect made."]}, {"charges": "+2/+1", "above_valence_edge_in_hse06_ev": 1.0, "below_conduction_edge_in_hse06_ev": 3.31, "above_valence_edge_in_r2scan_ev": 0.34}, {"charges": "+1/0", "above_valence_edge_in_hse06_ev": 3.59, "below_conduction_edge_in_hse06_ev": 0.72, "above_valence_edge_in_r2scan_ev": 2.85, "notes_on_hse06": ["Here a carrier lies mainly on the film's atoms beyond the defect's first neighbours at charge 0, in a trap that the film has anyway or that the defect made."]}, {"charges": "0/−1", "above_valence_edge_in_hse06_ev": 3.17, "below_conduction_edge_in_hse06_ev": 1.14, "above_valence_edge_in_r2scan_ev": 2.38, "notes_on_hse06": ["Here a carrier lies mainly on the film's atoms beyond the defect's first neighbours at charge 0, in a trap that the film has anyway or that the defect made."]}, {"charges": "+1/−1", "above_valence_edge_in_hse06_ev": 3.38, "below_conduction_edge_in_hse06_ev": 0.93, "above_valence_edge_in_r2scan_ev": 2.62}], "vertical_levels": [{"from_charge": "+2", "to_charge": "+1", "above_valence_edge_in_hse06_ev": 2.28, "below_conduction_edge_in_hse06_ev": 2.03}, {"from_charge": "+1", "to_charge": "+2", "above_valence_edge_in_hse06_ev": -0.25, "below_conduction_edge_in_hse06_ev": 4.56, "notes_on_hse06": ["Here it lies within the valence band."]}, {"from_charge": "−1", "to_charge": "0", "above_valence_edge_in_hse06_ev": 0.59, "below_conduction_edge_in_hse06_ev": 3.73}], "states_in_hse06": [{"charge": "+3", "unpaired_electrons": 2, "carriers": "some trapped elsewhere in the film", "lowest_of_the_charges_tried_at_fermi_levels": "below 0.35 eV", "formation_energy_in_r2scan_ev": -0.41, "correction_included_in_hse06_ev": 1.72, "bonds_of_the_added_Cu": "O at 1.81, O at 1.87, O at 2.12, N at 2.17 Å", "atoms_with_most_spin": [{"atom": "N26", "spin": 0.83, "from_the_added_atom_angstrom": 5.6, "bonds": "Si at 1.74, Si at 1.77, Hf at 2.34 Å"}, {"atom": "Cu111", "spin": 0.71}, {"atom": "N27", "spin": 0.1, "from_the_added_atom_angstrom": 2.2, "bonds": "Si at 1.78, Si at 1.79, Si at 1.83, Cu at 2.17 Å"}], "other_minima": [{"uncorrected_energy_over_this_in_hse06_ev": 0.18, "unpaired_electrons": 2}], "unpaired_electrons_tried_in_either_method": [0, 2], "starts": {"HSE06": 3, "r²SCAN": 18}, "largest_force_ev_per_angstrom": 0.032, "relaxed_positions_of_atoms_that_moved_over_0.15_angstrom": {"Hf15": [10.48, -0.05, 3.35], "Hf17": [1.52, 6.96, 6.35], "N27": [2.67, 3.69, 3.11], "O41": [4.25, 1.43, 3.89], "O43": [3.04, 1.57, 1.57], "O51": [3.02, 4.89, 0.7], "O53": [1.89, 0.0, 8.43], "O55": [4.01, 1.29, 8.64], "O80": [1.19, 4.21, 5.18], "O81": [3.5, 2.45, 10.63], "Si101": [2.36, 9.5, 8.11], "Si109": [2.54, 1.31, 9.49], "Cu111": [0.76, 2.96, 3.86]}}, {"charge": "+2", "unpaired_electrons": 1, "carriers": "on or beside the defect", "lowest_of_the_charges_tried_at_fermi_levels": "above 0.35 eV and below 1.00 eV", "formation_energy_in_r2scan_ev": -0.65, "correction_included_in_hse06_ev": 0.95, "bonds_of_the_added_Cu": "O at 1.81, O at 1.89, N at 2.16, O at 2.16 Å", "atoms_with_most_spin": [{"atom": "Cu111", "spin": 0.7}, {"atom": "N27", "spin": 0.1, "from_the_added_atom_angstrom": 2.2, "bonds": "Si at 1.77, Si at 1.78, Si at 1.83, Cu at 2.16 Å"}], "unpaired_electrons_tried_in_either_method": [1], "starts": {"HSE06": 1, "r²SCAN": 14}, "largest_force_ev_per_angstrom": 0.014, "relaxed_positions_of_atoms_that_moved_over_0.15_angstrom": {"N27": [2.68, 3.69, 3.13], "O80": [1.19, 4.2, 5.18], "Cu111": [0.78, 2.94, 3.83]}}, {"charge": "+1", "unpaired_electrons": 0, "carriers": "on or beside the defect", "lowest_of_the_charges_tried_at_fermi_levels": "above 1.00 eV and below 3.38 eV", "formation_energy_in_r2scan_ev": -0.31, "correction_included_in_hse06_ev": 0.33, "bonds_of_the_added_Cu": "O at 1.81, O at 1.92, O at 2.42, Si at 2.83 Å", "other_minima": [{"uncorrected_energy_over_this_in_hse06_ev": 0.09, "unpaired_electrons": 0}], "unpaired_electrons_tried_in_either_method": [0, 2], "starts": {"HSE06": 2, "r²SCAN": 13}, "largest_force_ev_per_angstrom": 0.02, "relaxed_positions_of_atoms_that_moved_over_0.15_angstrom": {"O52": [0.13, 1.64, 2.47], "O54": [3.56, 4.17, 5.72], "O80": [1.14, 4.17, 5.01], "Cu111": [0.73, 2.8, 3.74]}}, {"charge": "0", "unpaired_electrons": 1, "carriers": "some trapped elsewhere in the film", "formation_energy_in_r2scan_ev": 2.54, "bonds_of_the_added_Cu": "O at 1.81, O at 1.91, O at 2.42, Si at 2.86 Å", "atoms_with_most_spin": [{"atom": "Hf17", "spin": 0.61, "from_the_added_atom_angstrom": 4.9, "bonds": "N at 2.06, N at 2.13, N at 2.15, N at 2.26 Å"}], "other_minima": [{"uncorrected_energy_over_this_in_hse06_ev": 0.08, "unpaired_electrons": 1}], "unpaired_electrons_tried_in_either_method": [1], "starts": {"HSE06": 3, "r²SCAN": 13}, "largest_force_ev_per_angstrom": 0.023, "relaxed_positions_of_atoms_that_moved_over_0.15_angstrom": {"Hf15": [10.5, -0.06, 3.32], "N21": [1.13, 8.72, 7.2], "O52": [0.16, 1.6, 2.54], "O80": [1.15, 4.17, 5.03], "Cu111": [0.76, 2.77, 3.78]}}, {"charge": "−1", "unpaired_electrons": 0, "carriers": "on or beside the defect", "lowest_of_the_charges_tried_at_fermi_levels": "above 3.38 eV", "formation_energy_in_r2scan_ev": 4.92, "correction_included_in_hse06_ev": -0.1, "bonds_of_the_added_Cu": "O at 1.93, Si at 2.21 Å", "unpaired_electrons_tried_in_either_method": [0], "starts": {"HSE06": 1, "r²SCAN": 16}, "largest_force_ev_per_angstrom": 0.014, "relaxed_positions_of_atoms_that_moved_over_0.15_angstrom": {"Hf1": [4.98, 11.04, 4.29], "Hf5": [-0.05, 10.35, 6.81], "Hf14": [0.65, 7.68, 10.41], "Hf18": [8.01, 11.27, 7.75], "Hf19": [4.69, 5.55, 1.8], "Hf20": [4.5, 8.0, 6.2], "N21": [1.08, 8.63, 7.19], "N22": [6.17, 4.12, 11.15], "N23": [5.2, 6.89, 0.01], "N24": [10.23, 6.07, 5.97], "N28": [2.85, 7.1, 4.99], "N32": [8.8, 10.08, 6.3], "N33": [3.28, 6.78, 7.56], "N34": [7.71, 6.25, 10.48], "N35": [4.02, 9.33, 4.56], "N36": [0.7, 7.78, 0.73], "N37": [2.95, 9.32, 0.7], "N38": [7.01, 5.85, 1.66], "O41": [4.68, 1.79, 3.83], "O48": [5.74, 6.43, 6.15], "O50": [6.98, 10.55, 4.28], "O52": [0.49, 1.65, 2.76], "O54": [3.62, 4.15, 5.86], "O56": [4.05, 7.47, 2.51], "O57": [6.76, 0.88, 1.12], "O60": [5.37, 10.34, 2.35], "O61": [0.54, -0.06, 5.29], "O62": [5.07, 0.64, 6.45], "O63": [1.75, 8.73, 3.07], "O64": [3.84, 9.67, 7.55], "O69": [0.63, 10.43, 1.54], "O72": [5.63, 6.83, 8.84], "O76": [5.16, 3.39, 1.72], "O77": [10.61, 3.53, 6.94], "O78": [6.2, 9.25, 6.37], "O80": [1.23, 4.68, 5.28], "O82": [7.9, 4.61, 6.79], "O85": [6.94, 8.8, 9.98], "O88": [1.03, 5.57, 2.43], "O89": [8.59, 10.52, 0.23], "O90": [8.13, 2.19, 7.89], "Si94": [2.45, 3.56, 4.88], "Si103": [1.5, 9.04, 1.49], "Si104": [3.12, 8.17, 3.76], "Si106": [10.54, 4.45, 5.6], "Si110": [4.03, 2.57, 2.6], "Cu111": [1.62, 1.53, 5.2]}}]}